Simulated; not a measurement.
{"material": "Ag(001) on B-ended ZrB₂(0001) (aluminium diboride structure)", "family": "metal films on borides", "design": {"metal": "Ag(001)", "substrate": "ZrB2(0001):B"}, "interface": "Ag(001) on B-ended ZrB₂(0001) (aluminium diboride structure)", "metal_structure": "fcc", "model": "A clean film on a clean face, at 0 K. It is strained to a common cell with at least six of its atoms to a layer, and never to a smaller one or a multiple of that, even where the two lattices match, so it usually meets the face at many different sites. The work of adhesion is the work to part them, or twice the metal's surface energy if that is less. The contact angle follows from it by the Young–Dupré equation.", "method": "r²SCAN+rVV10 with PAW at 450 eV, in the DFT code. The learned potential PET-MAD searched for the face's reconstruction and the film's placing, and DFT relaxed the lowest that it found, with the ceramic's lower half held and the film's outer layers rigid. There is no dipole correction. Each material's crystal and surface energy, and an insulator's band edges, were calculated once beforehand, and aren't among this design's timed runs.", "check_against_measurements": {"summary": "The work of adhesion was compared with published wetting, mostly read at second hand (Samsonov 1973, Passerone 2006 and 2007, and others). Nearly all is of liquid drops, whose works were divided by 0.78, the median ratio of the liquids' measured tensions to the calculated surface energies. On 18 pairs, changes were 1.21 J/m² off, against 1.36 for predicting none. All 18 were calculated to wet fully, though 13 were measured at over 90°, perhaps on oxidised faces. Each value is then twice the metal's surface energy, whatever the substrate. With one disputed pair, Cu on TiB₂, the method is no better than predicting no change. The height is unchecked. Those pairs are all on TiB₂, ZrB₂ and HfB₂, so the other borides are unchecked, as are films of Sb, Bi and compounds.", "properties": {"work of adhesion": {"bar": "missed, with an error in a change of 1.21 J/m² where at most 0.45 was allowed, and 55% of signs right where 80% were needed", "least_change_taken_as_resolved": "1.3 J/m²"}}}, "known_limit": "The work to part is the strained film's, while the metal's surface energy is the unstrained one. The contact angle, the cap on the work of adhesion and any interface energy therefore mix the two, and may be biased where the strain changes the film's area by over 5%, as it does in this cell. The size of that bias wasn't calculated.", "work_of_adhesion_J_per_m2": 2.59, "work_to_part_J_per_m2": 2.9, "work_to_part_before_sides_relax_J_per_m2": 2.96, "work_to_part_by_PET_MAD_J_per_m2": 2.14, "given_back_as_sides_relax_J_per_m2": {"film": 0.0, "ceramic": 0.05}, "contact_angle_degrees": 0, "metal_surface_energy_J_per_m2": 1.29, "ceramic_surface_energy_mean_of_both_faces_J_per_m2": 4.35, "first_layer_above_highest_ceramic_atom_angstrom": 2.16, "first_layer_to_nearest_ceramic_atom": {"Ag–B": {"least_angstrom": 2.27, "mean_angstrom": 2.3, "film_atoms": 10, "film_atoms_near_the_least": 10, "near_means_within_angstrom": 0.35}, "Ag–Zr": {"least_angstrom": 4.11, "mean_angstrom": 4.15, "film_atoms": 10, "film_atoms_near_the_least": 10, "near_means_within_angstrom": 0.35}}, "in_the_top_angstrom_of_a_cell_of_the_bare_face": "2 B", "area_angstrom2": 78.0, "film_principal_strains": [-0.0119, -0.0492], "angle_as_laid_between_film_shortest_in_plane_bond_and_face_shortest_repeat_degrees": 0.0, "k_mesh": [5, 2, 1], "structure_relaxed_by_PET_MAD": {"cell_angstrom": [[4.746, 2.74, 0.0], [-9.492, 10.96, 0.0], [0.0, 0.0, 28.305]], "elements": ["B", "B", "B", "B", "B", "B", "B", "B", "B", "B", "B", "B", "B", "B", "B", "B", "B", "B", "Zr", "Zr", "Zr", "Zr", "Zr", "Zr", "Zr", "Zr", "Zr", "B", "B", "B", "B", "B", "B", "B", "B", "B", "B", "B", "B", "B", "B", "B", "B", "B", "B", "Zr", "Zr", "Zr", "Zr", "Zr", "Zr", "Zr", "Zr", "Zr", "B", "B", "B", "B", "B", "B", "B", "B", "B", "B", "B", "B", "B", "B", "B", "B", "B", "B", "Zr", "Zr", "Zr", "Zr", "Zr", "Zr", "Zr", "Zr", "Zr", "Ag", "Ag", "Ag", "Ag", "Ag", "Ag", "Ag", "Ag", "Ag", "Ag", "Ag", "Ag", "Ag", "Ag", "Ag", "Ag", "Ag", "Ag", "Ag", "Ag", "Ag", "Ag", "Ag", "Ag", "Ag", "Ag", "Ag", "Ag", "Ag", "Ag", "Ag", "Ag", "Ag", "Ag", "Ag", "Ag", "Ag", "Ag", "Ag", "Ag"], "positions_angstrom": [[-6.335, 9.126, 14.268], [-4.748, 6.389, 14.248], [-3.152, 9.139, 14.211], [-3.158, 3.654, 14.226], [-1.577, 6.397, 14.227], [3.176, 3.659, 14.21], [-0.004, 3.653, 14.249], [-4.732, 11.88, 14.206], [-7.919, 11.869, 14.268], [-4.732, 10.054, 14.266], [-3.155, 7.311, 14.246], [-1.586, 10.043, 14.207], [-1.58, 4.567, 14.224], [0.001, 7.308, 14.224], [-0.005, 1.824, 14.208], [1.59, 4.572, 14.247], [-7.916, 10.042, 14.202], [-6.315, 12.795, 14.267], [-6.326, 10.962, 12.529], [-4.742, 8.218, 12.524], [-3.163, 10.964, 12.516], [-3.159, 5.476, 12.517], [-1.583, 8.227, 12.513], [-1.577, 2.737, 12.513], [-0.002, 5.488, 12.516], [-9.489, 10.96, 12.517], [1.582, 2.746, 12.524], [-6.326, 9.136, 10.738], [-4.744, 6.396, 10.735], [-3.164, 9.134, 10.734], [-3.163, 3.654, 10.734], [-1.581, 6.394, 10.734], [3.165, 3.654, 10.734], [0.002, 3.654, 10.736], [-4.746, 11.874, 10.735], [1.585, 0.914, 10.738], [-4.746, 10.047, 10.738], [-3.163, 7.307, 10.736], [-6.325, 7.308, 10.734], [-1.58, 4.567, 10.734], [0.002, 7.307, 10.734], [0.003, 1.827, 10.735], [1.583, 4.566, 10.736], [-7.907, 10.048, 10.735], [3.165, 1.826, 10.738], [-6.328, 10.96, 8.962], [-4.746, 8.22, 8.962], [-3.164, 10.96, 8.962], [-3.164, 5.48, 8.962], [-1.582, 8.22, 8.962], [-1.582, 2.74, 8.962], [0.0, 5.48, 8.962], [0.0, 0.0, 8.962], [1.582, 2.74, 8.962], [-6.328, 9.134, 7.189], [-4.746, 6.394, 7.189], [-3.164, 9.134, 7.189], [-3.164, 3.654, 7.189], [-1.582, 6.394, 7.189], [3.164, 3.654, 7.189], [0.0, 3.654, 7.189], [-4.746, 11.874, 7.189], [1.582, 0.914, 7.189], [-4.747, 10.047, 7.189], [-3.165, 7.307, 7.189], [-1.583, 10.047, 7.189], [-1.583, 4.566, 7.189], [-0.001, 7.307, 7.189], [-0.001, 1.826, 7.189], [1.581, 4.566, 7.189], [-7.911, 10.047, 7.189], [3.163, 1.826, 7.189], [-6.328, 10.96, 5.5], [-4.746, 8.22, 5.5], [-3.164, 10.96, 5.5], [-3.164, 5.48, 5.5], [-1.582, 8.22, 5.5], [-1.582, 2.74, 5.5], [-0.0, 5.48, 5.5], [4.746, 2.74, 5.5], [1.582, 2.74, 5.5], [0.05, 8.079, 16.431], [-1.376, 10.55, 16.43], [-2.794, 13.001, 16.432], [-4.208, 15.455, 16.431], [-5.634, 17.925, 16.432], [2.425, 9.447, 16.429], [0.998, 11.92, 16.425], [-5.167, 11.634, 16.425], [-6.582, 14.088, 16.425], [-8.008, 16.558, 16.429], [-0.421, 6.158, 18.592], [-1.846, 8.626, 18.599], [-3.268, 11.087, 18.607], [-4.688, 13.547, 18.608], [-6.108, 16.009, 18.6], [1.959, 7.516, 18.592], [0.533, 9.986, 18.587], [-0.892, 12.454, 18.586], [-2.316, 14.92, 18.586], [-3.74, 17.387, 18.587], [0.058, 8.069, 20.768], [-1.366, 10.535, 20.768], [-2.79, 13.002, 20.768], [-4.213, 15.468, 20.768], [-5.637, 17.934, 20.768], [2.431, 9.439, 20.768], [1.007, 11.905, 20.768], [-5.162, 11.631, 20.768], [-6.586, 14.098, 20.768], [-8.01, 16.564, 20.768], [-0.417, 6.151, 22.805], [-1.84, 8.617, 22.805], [-3.264, 11.083, 22.805], [-4.688, 13.549, 22.805], [-6.112, 16.016, 22.805], [1.956, 7.521, 22.805], [0.532, 9.987, 22.805], [-0.891, 12.453, 22.805], [-2.315, 14.92, 22.805], [-3.739, 17.386, 22.805]]}, "structure_relaxed_by_DFT": {"cell_angstrom": [[4.746, 2.74, 0.0], [-9.492, 10.96, 0.0], [0.0, 0.0, 28.305]], "elements": ["B", "B", "B", "B", "B", "B", "B", "B", "B", "B", "B", "B", "B", "B", "B", "B", "B", "B", "Zr", "Zr", "Zr", "Zr", "Zr", "Zr", "Zr", "Zr", "Zr", "B", "B", "B", "B", "B", "B", "B", "B", "B", "B", "B", "B", "B", "B", "B", "B", "B", "B", "Zr", "Zr", "Zr", "Zr", "Zr", "Zr", "Zr", "Zr", "Zr", "B", "B", "B", "B", "B", "B", "B", "B", "B", "B", "B", "B", "B", "B", "B", "B", "B", "B", "Zr", "Zr", "Zr", "Zr", "Zr", "Zr", "Zr", "Zr", "Zr", "Ag", "Ag", "Ag", "Ag", "Ag", "Ag", "Ag", "Ag", "Ag", "Ag", "Ag", "Ag", "Ag", "Ag", "Ag", "Ag", "Ag", "Ag", "Ag", "Ag", "Ag", "Ag", "Ag", "Ag", "Ag", "Ag", "Ag", "Ag", "Ag", "Ag", "Ag", "Ag", "Ag", "Ag", "Ag", "Ag", "Ag", "Ag", "Ag", "Ag"], "positions_angstrom": [[-6.34, 9.124, 14.247], [-4.751, 6.386, 14.226], [-3.156, 9.138, 14.19], [-3.161, 3.652, 14.204], [-1.581, 6.395, 14.204], [3.172, 3.657, 14.19], [-0.008, 3.651, 14.226], [-4.736, 11.879, 14.186], [-7.924, 11.866, 14.247], [-4.731, 10.054, 14.246], [-3.154, 7.31, 14.225], [-1.587, 10.042, 14.188], [-1.581, 4.566, 14.202], [0.0, 7.307, 14.202], [-0.006, 1.823, 14.189], [1.59, 4.572, 14.225], [-7.918, 10.042, 14.185], [-6.314, 12.795, 14.246], [-6.328, 10.96, 12.522], [-4.745, 8.219, 12.516], [-3.165, 10.961, 12.495], [-3.162, 5.478, 12.506], [-1.583, 8.222, 12.498], [-1.58, 2.737, 12.498], [-0.001, 5.482, 12.506], [-9.491, 10.958, 12.495], [1.582, 2.74, 12.516], [-6.328, 9.134, 10.735], [-4.746, 6.394, 10.733], [-3.166, 9.133, 10.73], [-3.165, 3.653, 10.731], [-1.583, 6.393, 10.731], [3.162, 3.652, 10.73], [0.0, 3.652, 10.733], [-4.748, 11.872, 10.73], [1.582, 0.913, 10.735], [-4.746, 10.047, 10.735], [-3.164, 7.307, 10.733], [-6.326, 7.308, 10.73], [-1.581, 4.567, 10.73], [0.001, 7.307, 10.73], [0.002, 1.827, 10.73], [1.582, 4.566, 10.733], [-7.908, 10.048, 10.729], [3.164, 1.826, 10.735], [-6.328, 10.96, 8.962], [-4.746, 8.22, 8.962], [-3.164, 10.96, 8.962], [-3.164, 5.48, 8.962], [-1.582, 8.22, 8.962], [-1.582, 2.74, 8.962], [0.0, 5.48, 8.962], [0.0, 0.0, 8.962], [1.582, 2.74, 8.962], [-6.328, 9.134, 7.189], [-4.746, 6.394, 7.189], [-3.164, 9.134, 7.189], [-3.164, 3.654, 7.189], [-1.582, 6.394, 7.189], [3.164, 3.654, 7.189], [0.0, 3.654, 7.189], [-4.746, 11.874, 7.189], [1.582, 0.914, 7.189], [-4.747, 10.047, 7.189], [-3.165, 7.307, 7.189], [-1.583, 10.047, 7.189], [-1.583, 4.566, 7.189], [-0.001, 7.307, 7.189], [-0.001, 1.826, 7.189], [1.581, 4.566, 7.189], [-7.911, 10.047, 7.189], [3.163, 1.826, 7.189], [-6.328, 10.96, 5.5], [-4.746, 8.22, 5.5], [-3.164, 10.96, 5.5], [-3.164, 5.48, 5.5], [-1.582, 8.22, 5.5], [-1.582, 2.74, 5.5], [-0.0, 5.48, 5.5], [4.746, 2.74, 5.5], [1.582, 2.74, 5.5], [0.043, 8.079, 16.4], [-1.378, 10.547, 16.408], [-2.792, 12.997, 16.416], [-4.207, 15.448, 16.41], [-5.636, 17.916, 16.402], [2.42, 9.437, 16.399], [0.989, 11.91, 16.403], [-5.177, 11.626, 16.406], [-6.593, 14.085, 16.401], [-8.019, 16.557, 16.397], [-0.433, 6.168, 18.528], [-1.856, 8.631, 18.536], [-3.274, 11.086, 18.545], [-4.69, 13.539, 18.545], [-6.108, 15.996, 18.536], [1.961, 7.5, 18.528], [0.535, 9.972, 18.53], [-0.894, 12.446, 18.535], [-2.323, 14.922, 18.535], [-3.752, 17.397, 18.53], [0.057, 8.07, 20.674], [-1.367, 10.536, 20.674], [-2.791, 13.002, 20.674], [-4.214, 15.468, 20.674], [-5.638, 17.934, 20.674], [2.43, 9.44, 20.674], [1.006, 11.906, 20.674], [-5.164, 11.632, 20.674], [-6.587, 14.098, 20.674], [-8.011, 16.564, 20.674], [-0.418, 6.152, 22.712], [-1.841, 8.618, 22.712], [-3.265, 11.084, 22.712], [-4.689, 13.55, 22.712], [-6.113, 16.016, 22.712], [1.955, 7.522, 22.712], [0.532, 9.988, 22.712], [-0.892, 12.454, 22.712], [-2.316, 14.92, 22.712], [-3.74, 17.386, 22.712]]}, "work_of_adhesion_is_capped": "The calculated work to part is larger than the metal's own work of cohesion, so the work of adhesion is the latter. The work to part is the interface's, and a margin of under about 0.1 J/m² doesn't settle which would break first.", "run_times": ["search of a film's placings with PET-MAD (121 atoms): 44 s on 16 vCPUs (AMD EPYC).", "r²SCAN+rVV10 relaxation of a slab, 5 runs (40 to 121 atoms): 41 to 218 s each on 16 vCPUs (AMD EPYC, Intel Xeon)."]}